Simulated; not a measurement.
{"material": "amorphous AlLuO₃ on GaSb", "family": "amorphous insulators on silicon, germanium and other cubic channels", "design": {"channel": "GaSb", "host": "Al", "guest": "Lu", "share": 0.5, "nitrogen": 0}, "what": "one periodic stack of amorphous AlLuO₃ and GaSb(001), with two interfaces", "formula": "Al33Ga48Lu33O111Sb40", "method": "A stack is periodic, with two abrupt interfaces on GaSb(001), and has no native oxide, interlayer, hydrogen or fixed charge. Both of the channel's faces end in Ga. The insulator has just enough extra anions to take the electrons of the faces' cut bonds. The insulator was melted and quenched between the faces by the learned potential PET-MAD, with every mass set to 25 u, under restraints that keep the channel whole, its back bonds free of anions, the anions apart and the film unpolarised. Then r²SCAN relaxed it for up to about eight steps at one k-point, with the channel's inner planes held, and lined up the two sides by the potentials at their atoms. The insulator's edges are medians over 6 cells of the glass alone, which PET-MAD quenched and r²SCAN relaxed. They are from PBE0 with 1/ε∞ of exact exchange, in one snapshot of PET-MAD's zero-point and 300 K vibrations. The channel's edges are HSE06's at r²SCAN's lattice, with the valence edge raised as spin–orbit coupling raises r²SCAN's. The code is our DFT code, but for the channel's lattice and spin–orbit shift and the glass's ε∞, which are VASP's.", "check_against_measurements": {"summary": "This method failed its check, against internal photoemission from one group on 12 channels and photoemission from seven groups on silicon. Between channels, a change in the insulator's conduction edge over the channel's valence edge was 0.68 eV off (root mean square), where 0.5 was allowed and predicting no change gives 0.70. A change of insulator was 0.69 eV off for electrons, against 0.64, and 0.87 for holes, against 0.92. Without silica, both were about twice as far off as predicting no change. Against internal photoemission, the conduction edges of insulators other than silica lay 0.5 eV too low on silicon, on average, and 0.5 eV too high on germanium. Barriers for holes were 0.7 eV too high on average, and Al₂O₃'s and HfO₂'s on silicon 0.9 to 2.3 eV too high. Nine of the alloy channels weren't compared, SiGe among them. The channel's gap, which the barrier for electrons subtracts, is unchecked, as are the density, the permittivity and the bonds.", "properties": {}}, "caveats": ["The potential feels no long-range field, and it sets where the ions near the interface end up, and so the interface's dipole. Melting eight pairs again in r²SCAN moved their mean barriers by up to 0.7 eV, and the standard errors leave that out.", "A stack has a gap if r²SCAN gives it over 0.3 eV at its one k-point. The others are averaged in, and the mean is unsound if they are the majority.", "By our own rule, a cell is partly crystallised if its cations' strongest Bragg peak is over half a perfect crystal's. Glassy ones have 0.15 to 0.4 of it, and some lie between.", "The hybrid's gaps of these glasses can miss those of real films by about 2 eV either way. Silica's is 9.9 eV against a measured 8.9 (Afanas'ev and Stesmans, 2000)."], "against_photoemission": "This very pair wasn't compared. In the check's Al₂O₃ on GaSb, the insulator's conduction edge over the channel's valence edge is within 0.1 eV of one group's measured value, and the barrier for holes is 1.14 eV above what follows from that group's gap of the insulator. This design may miss by another amount.", "this_stack": {"electron_barrier_ev": 2.392, "hole_barrier_ev": 3.488, "r2scan_gap_at_one_k_point_ev": 0.916}, "mean_of_all_stacks": {"electron_barrier_ev": 2.304, "hole_barrier_ev": 3.576, "percent_with_a_gap": 90.0}, "partly_crystallised": false, "strongest_bragg_peak_of_the_cations": 0.136, "mean_atom_of_the_channel_faces": {"bonds_to_insulator_anions": 2.125, "bonds_to_insulator_cations": 0.375, "bonds_along_the_face": 0.0, "share_with_under_four_bonds": 0.0}, "largest_force_left_ev_angstrom": 0.105, "quench_ps": 13.8, "structure_from_learned_potential": {"lattice_angstrom": [[12.272, 0.0, 0.0], [0.0, 12.272, 0.0], [0.0, 0.0, 32.575]], "sites_fractional": [["Ga", 0.9644, 0.9967, 0.4739], ["Ga", 0.2824, 0.3155, 0.468], ["Ga", 0.9743, 0.4918, 0.4774], ["Ga", 0.2566, 0.7895, 0.4639], ["Ga", 0.3877, 0.0343, 0.4852], ["Ga", 0.7755, 0.2946, 0.4781], ["Ga", 0.5091, 0.504, 0.4766], ["Ga", 0.7756, 0.8043, 0.4713], ["Sb", 0.115, 0.3909, 0.4265], ["Sb", 0.3672, 0.1539, 0.4219], ["Sb", 0.1087, 0.8916, 0.4224], ["Sb", 0.3816, 0.6342, 0.4281], ["Sb", 0.6338, 0.3876, 0.426], ["Sb", 0.8698, 0.1429, 0.4271], ["Sb", 0.6183, 0.9048, 0.4311], ["Sb", 0.8772, 0.6397, 0.4279], ["Ga", 0.0042, 0.2518, 0.3779], ["Ga", 0.2501, 0.0066, 0.377], ["Ga", 0.0012, 0.7509, 0.3764], ["Ga", 0.255, 0.5085, 0.3791], ["Ga", 0.5125, 0.2596, 0.3768], ["Ga", 0.7481, 0.0017, 0.3792], ["Ga", 0.5139, 0.7617, 0.3813], ["Ga", 0.7576, 0.5102, 0.3778], ["Sb", 0.125, 0.125, 0.3296], ["Sb", 0.375, 0.375, 0.3296], ["Sb", 0.125, 0.625, 0.3296], ["Sb", 0.375, 0.875, 0.3296], ["Sb", 0.625, 0.125, 0.3296], ["Sb", 0.875, 0.375, 0.3296], ["Sb", 0.625, 0.625, 0.3296], ["Sb", 0.875, 0.875, 0.3296], ["Ga", 0.0, 0.0, 0.2825], ["Ga", 0.25, 0.25, 0.2825], ["Ga", 0.0, 0.5, 0.2825], ["Ga", 0.25, 0.75, 0.2825], ["Ga", 0.5, 0.0, 0.2825], ["Ga", 0.75, 0.25, 0.2825], ["Ga", 0.5, 0.5, 0.2825], ["Ga", 0.75, 0.75, 0.2825], ["Sb", 0.125, 0.375, 0.2355], ["Sb", 0.375, 0.125, 0.2355], ["Sb", 0.125, 0.875, 0.2355], ["Sb", 0.375, 0.625, 0.2355], ["Sb", 0.625, 0.375, 0.2355], ["Sb", 0.875, 0.125, 0.2355], ["Sb", 0.625, 0.875, 0.2355], ["Sb", 0.875, 0.625, 0.2355], ["Ga", 0.0, 0.25, 0.1884], ["Ga", 0.25, 0.0, 0.1884], ["Ga", 0.0, 0.75, 0.1884], ["Ga", 0.25, 0.5, 0.1884], ["Ga", 0.5, 0.25, 0.1884], ["Ga", 0.75, 0.0, 0.1884], ["Ga", 0.5, 0.75, 0.1884], ["Ga", 0.75, 0.5, 0.1884], ["Sb", 0.125, 0.125, 0.1413], ["Sb", 0.375, 0.375, 0.1413], ["Sb", 0.125, 0.625, 0.1413], ["Sb", 0.375, 0.875, 0.1413], ["Sb", 0.625, 0.125, 0.1413], ["Sb", 0.875, 0.375, 0.1413], ["Sb", 0.625, 0.625, 0.1413], ["Sb", 0.875, 0.875, 0.1413], ["Ga", 0.0008, 0.9971, 0.0939], ["Ga", 0.2535, 0.2457, 0.0929], ["Ga", 0.0012, 0.4989, 0.0913], ["Ga", 0.2462, 0.7511, 0.0917], ["Ga", 0.497, 0.002, 0.0937], ["Ga", 0.7526, 0.2463, 0.0937], ["Ga", 0.4964, 0.4998, 0.096], ["Ga", 0.7567, 0.7425, 0.0952], ["Sb", 0.128, 0.3681, 0.0424], ["Sb", 0.3619, 0.1091, 0.0447], ["Sb", 0.1196, 0.8778, 0.0425], ["Sb", 0.3673, 0.6103, 0.0456], ["Sb", 0.6207, 0.3741, 0.0516], ["Sb", 0.8637, 0.104, 0.0448], ["Sb", 0.627, 0.865, 0.051], ["Sb", 0.8652, 0.6154, 0.0434], ["Ga", 0.0152, 0.2083, 0.0048], ["Ga", 0.2203, 0.0041, 0.9843], ["Ga", 0.9684, 0.763, 0.9991], ["Ga", 0.2869, 0.4546, 0.9936], ["Ga", 0.4877, 0.2518, 0.009], ["Ga", 0.7552, 0.9533, 0.9949], ["Ga", 0.5263, 0.7125, 0.009], ["Ga", 0.7135, 0.505, 0.9982], ["O", 0.8916, 0.1541, 0.673], ["O", 0.3426, 0.6537, 0.6119], ["O", 0.8188, 0.9972, 0.7326], ["O", 0.1739, 0.1013, 0.5896], ["Lu", 0.9726, 0.2829, 0.7035], ["O", 0.8197, 0.3291, 0.7448], ["Lu", 0.1583, 0.9398, 0.5492], ["Al", 0.395, 0.3374, 0.5387], ["O", 0.266, 0.0604, 0.5197], ["O", 0.3271, 0.8626, 0.7779], ["Al", 0.3123, 0.5905, 0.9047], ["Al", 0.4486, 0.3174, 0.93], ["O", 0.2706, 0.5063, 0.8614], ["Lu", 0.8148, 0.1495, 0.7626], ["Lu", 0.0227, 0.0988, 0.6286], ["Lu", 0.1231, 0.1906, 0.5391], ["O", 0.1513, 0.906, 0.9426], ["O", 0.6522, 0.5735, 0.8971], ["Lu", 0.4967, 0.9266, 0.9318], ["O", 0.836, 0.6081, 0.6577], ["O", 0.0636, 0.9866, 0.6785], ["Al", 0.0024, 0.6206, 0.9108], ["Al", 0.4934, 0.6306, 0.7896], ["O", 0.6947, 0.667, 0.5908], ["O", 0.2254, 0.794, 0.5202], ["O", 0.3762, 0.8862, 0.4707], ["Lu", 0.042, 0.8314, 0.6516], ["Lu", 0.9967, 0.9728, 0.7403], ["O", 0.7604, 0.5093, 0.8309], ["Lu", 0.8876, 0.1047, 0.8757], ["O", 0.0367, 0.9257, 0.595], ["Al", 0.2152, 0.3958, 0.8944], ["Al", 0.6073, 0.0021, 0.7809], ["Al", 0.8257, 0.3078, 0.9343], ["Lu", 0.5595, 0.7389, 0.6915], ["Al", 0.2049, 0.9437, 0.784], ["Al", 0.8263, 0.6832, 0.6109], ["O", 0.48, 0.0054, 0.5303], ["O", 0.0846, 0.0149, 0.8031], ["O", 0.7628, 0.3941, 0.9676], ["O", 0.4321, 0.1457, 0.711], ["Al", 0.1361, 0.773, 0.9277], ["O", 0.6303, 0.7954, 0.901], ["O", 0.5435, 0.6175, 0.7407], ["O", 0.109, 0.225, 0.6649], ["Al", 0.6059, 0.9446, 0.6202], ["Lu", 0.1149, 0.5475, 0.8146], ["O", 0.3407, 0.0031, 0.948], ["O", 0.7304, 0.7856, 0.7], ["O", 0.0826, 0.0971, 0.8886], ["Lu", 0.5258, 0.1948, 0.6556], ["Al", 0.5718, 0.6731, 0.9271], ["O", 0.5784, 0.5246, 0.5264], ["O", 0.5491, 0.0735, 0.8878], ["O", 0.3979, 0.7939, 0.7046], ["O", 0.649, 0.1377, 0.7773], ["O", 0.4742, 0.0363, 0.7964], ["O", 0.8505, 0.4186, 0.5025], ["O", 0.9456, 0.2287, 0.9504], ["O", 0.2027, 0.3078, 0.8386], ["O", 0.989, 0.4329, 0.8138], ["O", 0.3472, 0.2145, 0.6307], ["Al", 0.7998, 0.4675, 0.6444], ["Lu", 0.4022, 0.9628, 0.7285], ["Al", 0.816, 0.9105, 0.8209], ["O", 0.4125, 0.2848, 0.8139], ["Al", 0.639, 0.7966, 0.8455], ["Al", 0.3233, 0.2402, 0.8518], ["O", 0.8551, 0.8499, 0.9709], ["O", 0.7784, 0.7719, 0.8429], ["O", 0.686, 0.2026, 0.6112], ["O", 0.7384, 0.2259, 0.5269], ["O", 0.2485, 0.4384, 0.6358], ["O", 0.8612, 0.6206, 0.9111], ["O", 0.0632, 0.5254, 0.5206], ["Al", 0.844, 0.698, 0.7023], ["O", 0.7028, 0.439, 0.6826], ["O", 0.4536, 0.608, 0.9005], ["Lu", 0.7484, 0.547, 0.5385], ["O", 0.8576, 0.0869, 0.599], ["Al", 0.7671, 0.1268, 0.6485], ["Lu", 0.872, 0.9318, 0.5709], ["Al", 0.1636, 0.5036, 0.7237], ["O", 0.2588, 0.2925, 0.5257], ["Lu", 0.8269, 0.7938, 0.9057], ["O", 0.5123, 0.7377, 0.5551], ["O", 0.4022, 0.36, 0.9801], ["O", 0.5229, 0.0594, 0.6101], ["O", 0.8926, 0.9284, 0.8714], ["O", 0.655, 0.0089, 0.9558], ["Al", 0.6999, 0.3246, 0.7146], ["O", 0.0221, 0.7591, 0.8934], ["O", 0.212, 0.4446, 0.7692], ["O", 0.3276, 0.1015, 0.8548], ["O", 0.2065, 0.8847, 0.8424], ["O", 0.4757, 0.3619, 0.6587], ["O", 0.6658, 0.9236, 0.8193], ["Al", 0.541, 0.508, 0.8729], ["O", 0.9938, 0.1698, 0.7546], ["O", 0.0143, 0.2717, 0.5806], ["Lu", 0.2539, 0.1281, 0.6849], ["O", 0.0943, 0.3294, 0.908], ["O", 0.762, 0.4444, 0.5924], ["Lu", 0.0844, 0.3834, 0.6313], ["O", 0.2493, 0.7163, 0.9018], ["Al", 0.7196, 0.9287, 0.7053], ["O", 0.6216, 0.618, 0.9775], ["O", 0.9597, 0.2439, 0.8491], ["O", 0.8753, 0.8113, 0.6205], ["O", 0.3118, 0.9136, 0.5842], ["O", 0.7569, 0.1901, 0.913], ["O", 0.7029, 0.9938, 0.6569], ["O", 0.8623, 0.4019, 0.8949], ["O", 0.4063, 0.3942, 0.4889], ["O", 0.8758, 0.6305, 0.7484], ["Lu", 0.2543, 0.7254, 0.7326], ["O", 0.0318, 0.0481, 0.5207], ["Lu", 0.0837, 0.1867, 0.8104], ["O", 0.8715, 0.8991, 0.5018], ["O", 0.1314, 0.1379, 0.9728], ["O", 0.106, 0.6208, 0.7483], ["O", 0.5244, 0.3842, 0.895], ["O", 0.2573, 0.4907, 0.9383], ["O", 0.3247, 0.2941, 0.9026], ["O", 0.9166, 0.8595, 0.7862], ["Lu", 0.3458, 0.8247, 0.6398], ["Lu", 0.5004, 0.2147, 0.7651], ["Lu", 0.3956, 0.8426, 0.5342], ["Lu", 0.349, 0.7822, 0.8353], ["Al", 0.4551, 0.0349, 0.8498], ["Lu", 0.5367, 0.4837, 0.6968], ["O", 0.3446, 0.638, 0.7906], ["Lu", 0.2324, 0.9943, 0.8928], ["O", 0.5284, 0.8411, 0.6394], ["O", 0.9601, 0.7845, 0.7079], ["O", 0.4184, 0.9083, 0.8726], ["O", 0.4668, 0.2197, 0.5512], ["Al", 0.9879, 0.3821, 0.8675], ["O", 0.2445, 0.0472, 0.7472], ["O", 0.119, 0.8388, 0.7594], ["Lu", 0.3465, 0.4447, 0.8069], ["O", 0.5061, 0.5147, 0.8211], ["O", 0.5349, 0.2155, 0.9537], ["O", 0.0699, 0.4275, 0.6971], ["O", 0.1032, 0.5713, 0.6117], ["Lu", 0.6064, 0.1275, 0.5537], ["O", 0.0596, 0.5165, 0.8818], ["Al", 0.0352, 0.5842, 0.5659], ["O", 0.7283, 0.7248, 0.5162], ["Al", 0.6494, 0.7718, 0.5573], ["Al", 0.2354, 0.5941, 0.6409], ["O", 0.4869, 0.768, 0.9582], ["O", 0.5913, 0.9363, 0.7327], ["O", 0.578, 0.3535, 0.7413], ["O", 0.5435, 0.604, 0.6525], ["O", 0.9049, 0.3716, 0.6462], ["Al", 0.6307, 0.1318, 0.9265], ["O", 0.5259, 0.741, 0.8215], ["O", 0.6809, 0.9078, 0.5746], ["O", 0.9021, 0.6239, 0.5707], ["Lu", 0.493, 0.5862, 0.5901], ["Lu", 0.8489, 0.4829, 0.781], ["Al", 0.3625, 0.3604, 0.6262], ["O", 0.1921, 0.7458, 0.6613], ["O", 0.8376, 0.0605, 0.8169], ["Lu", 0.3558, 0.0885, 0.5808], ["Al", 0.9984, 0.7251, 0.76], ["O", 0.0263, 0.6902, 0.8138], ["O", 0.0592, 0.6776, 0.9597], ["O", 0.4103, 0.424, 0.5803], ["Lu", 0.8318, 0.2806, 0.5809], ["O", 0.2678, 0.5714, 0.6962], ["Lu", 0.0348, 0.8498, 0.8361], ["Al", 0.7828, 0.5239, 0.8825], ["O", 0.6836, 0.1972, 0.6913], ["O", 0.3242, 0.983, 0.6682], ["Al", 0.076, 0.1974, 0.9266]]}, "structure_after_r2scan": {"lattice_angstrom": [[12.272, 0.0, 0.0], [0.0, 12.272, 0.0], [0.0, 0.0, 32.575]], "sites_fractional": [["Ga", 0.9644, 0.9945, 0.4729], ["Ga", 0.2804, 0.3176, 0.4676], ["Ga", 0.9734, 0.4932, 0.4756], ["Ga", 0.2561, 0.7914, 0.4626], ["Ga", 0.3872, 0.0349, 0.484], ["Ga", 0.7739, 0.2945, 0.4774], ["Ga", 0.5082, 0.5039, 0.4758], ["Ga", 0.7762, 0.8016, 0.4705], ["Sb", 0.1138, 0.3911, 0.4256], ["Sb", 0.3651, 0.1565, 0.4216], ["Sb", 0.1077, 0.8919, 0.4213], ["Sb", 0.3802, 0.6356, 0.4281], ["Sb", 0.6332, 0.3883, 0.4255], ["Sb", 0.8686, 0.1426, 0.427], ["Sb", 0.6192, 0.9033, 0.4299], ["Sb", 0.8766, 0.6409, 0.4269], ["Ga", 0.0036, 0.2506, 0.3778], ["Ga", 0.2506, 0.0077, 0.3771], ["Ga", 0.0014, 0.7508, 0.3757], ["Ga", 0.2556, 0.5092, 0.3789], ["Ga", 0.5123, 0.2595, 0.3769], ["Ga", 0.7487, 0.002, 0.3786], ["Ga", 0.5125, 0.7609, 0.3808], ["Ga", 0.7576, 0.5102, 0.3776], ["Sb", 0.125, 0.125, 0.3296], ["Sb", 0.375, 0.375, 0.3296], ["Sb", 0.125, 0.625, 0.3296], ["Sb", 0.375, 0.875, 0.3296], ["Sb", 0.625, 0.125, 0.3296], ["Sb", 0.875, 0.375, 0.3296], ["Sb", 0.625, 0.625, 0.3296], ["Sb", 0.875, 0.875, 0.3296], ["Ga", 0.0, 0.0, 0.2825], ["Ga", 0.25, 0.25, 0.2825], ["Ga", 0.0, 0.5, 0.2825], ["Ga", 0.25, 0.75, 0.2825], ["Ga", 0.5, 0.0, 0.2825], ["Ga", 0.75, 0.25, 0.2825], ["Ga", 0.5, 0.5, 0.2825], ["Ga", 0.75, 0.75, 0.2825], ["Sb", 0.125, 0.375, 0.2355], ["Sb", 0.375, 0.125, 0.2355], ["Sb", 0.125, 0.875, 0.2355], ["Sb", 0.375, 0.625, 0.2355], ["Sb", 0.625, 0.375, 0.2355], ["Sb", 0.875, 0.125, 0.2355], ["Sb", 0.625, 0.875, 0.2355], ["Sb", 0.875, 0.625, 0.2355], ["Ga", 0.0, 0.25, 0.1884], ["Ga", 0.25, 0.0, 0.1884], ["Ga", 0.0, 0.75, 0.1884], ["Ga", 0.25, 0.5, 0.1884], ["Ga", 0.5, 0.25, 0.1884], ["Ga", 0.75, 0.0, 0.1884], ["Ga", 0.5, 0.75, 0.1884], ["Ga", 0.75, 0.5, 0.1884], ["Sb", 0.125, 0.125, 0.1413], ["Sb", 0.375, 0.375, 0.1413], ["Sb", 0.125, 0.625, 0.1413], ["Sb", 0.375, 0.875, 0.1413], ["Sb", 0.625, 0.125, 0.1413], ["Sb", 0.875, 0.375, 0.1413], ["Sb", 0.625, 0.625, 0.1413], ["Sb", 0.875, 0.875, 0.1413], ["Ga", 0.0011, 0.9963, 0.0934], ["Ga", 0.2528, 0.2453, 0.0925], ["Ga", 0.0023, 0.4974, 0.0908], ["Ga", 0.2465, 0.7499, 0.0913], ["Ga", 0.4976, 0.0003, 0.0935], ["Ga", 0.7534, 0.2456, 0.0935], ["Ga", 0.4964, 0.4989, 0.0959], ["Ga", 0.7567, 0.7422, 0.095], ["Sb", 0.1263, 0.3633, 0.0405], ["Sb", 0.3616, 0.1067, 0.0441], ["Sb", 0.1188, 0.8751, 0.0416], ["Sb", 0.3662, 0.6067, 0.0445], ["Sb", 0.6204, 0.372, 0.0513], ["Sb", 0.8626, 0.1016, 0.0434], ["Sb", 0.6253, 0.8617, 0.0497], ["Sb", 0.8636, 0.6123, 0.0432], ["Ga", 0.0149, 0.2023, 0.0025], ["Ga", 0.2219, 0.0003, 0.9838], ["Ga", 0.9677, 0.759, 0.9991], ["Ga", 0.2865, 0.4489, 0.9932], ["Ga", 0.4886, 0.2485, 0.0088], ["Ga", 0.755, 0.9496, 0.9941], ["Ga", 0.5258, 0.7072, 0.0078], ["Ga", 0.7138, 0.5003, 0.9974], ["O", 0.8923, 0.1501, 0.6736], ["O", 0.344, 0.6502, 0.6113], ["O", 0.8211, 0.99, 0.7308], ["O", 0.174, 0.0993, 0.5887], ["Lu", 0.9759, 0.2785, 0.7036], ["O", 0.8226, 0.3233, 0.7438], ["Lu", 0.1597, 0.9384, 0.5484], ["Al", 0.3955, 0.3376, 0.538], ["O", 0.2665, 0.0619, 0.5186], ["O", 0.3283, 0.8563, 0.778], ["Al", 0.3103, 0.5838, 0.9043], ["Al", 0.4481, 0.3112, 0.9301], ["O", 0.2682, 0.4999, 0.8608], ["Lu", 0.8167, 0.1427, 0.7604], ["Lu", 0.0245, 0.0944, 0.6284], ["Lu", 0.1239, 0.1893, 0.5382], ["O", 0.1515, 0.9008, 0.9417], ["O", 0.6499, 0.5661, 0.8957], ["Lu", 0.4978, 0.9203, 0.9312], ["O", 0.8374, 0.6035, 0.6564], ["O", 0.0671, 0.9827, 0.6776], ["Al", 0.9991, 0.6163, 0.9113], ["Al", 0.4911, 0.6248, 0.7892], ["O", 0.6943, 0.664, 0.5895], ["O", 0.2267, 0.7949, 0.5185], ["O", 0.3758, 0.8876, 0.4685], ["Lu", 0.0419, 0.8276, 0.6505], ["Lu", 0.0007, 0.9702, 0.7396], ["O", 0.7635, 0.5039, 0.8304], ["Lu", 0.8836, 0.1014, 0.8746], ["O", 0.0368, 0.9231, 0.5938], ["Al", 0.2175, 0.3868, 0.8936], ["Al", 0.6095, 0.9952, 0.7799], ["Al", 0.8246, 0.3024, 0.9332], ["Lu", 0.5583, 0.7348, 0.6903], ["Al", 0.2065, 0.9376, 0.7837], ["Al", 0.8259, 0.6794, 0.6098], ["O", 0.482, 0.0052, 0.5284], ["O", 0.0864, 0.0084, 0.8021], ["O", 0.7631, 0.3874, 0.9673], ["O", 0.4331, 0.1422, 0.7109], ["Al", 0.1346, 0.7675, 0.9276], ["O", 0.6302, 0.7885, 0.8999], ["O", 0.5396, 0.6139, 0.74], ["O", 0.1108, 0.2214, 0.6643], ["Al", 0.6058, 0.9407, 0.619], ["Lu", 0.1155, 0.5449, 0.8144], ["O", 0.342, 0.9974, 0.947], ["O", 0.7301, 0.7793, 0.6982], ["O", 0.0865, 0.094, 0.8854], ["Lu", 0.5264, 0.1905, 0.6557], ["Al", 0.5705, 0.6666, 0.926], ["O", 0.5779, 0.521, 0.5255], ["O", 0.5488, 0.0684, 0.8863], ["O", 0.3961, 0.7908, 0.7034], ["O", 0.6521, 0.13, 0.7761], ["O", 0.4763, 0.0296, 0.7952], ["O", 0.8492, 0.4199, 0.4996], ["O", 0.9445, 0.2203, 0.9473], ["O", 0.2076, 0.3019, 0.8377], ["O", 0.9913, 0.4274, 0.8124], ["O", 0.3485, 0.2117, 0.63], ["Al", 0.8007, 0.4633, 0.6437], ["Lu", 0.4033, 0.9575, 0.7285], ["Al", 0.8169, 0.9042, 0.8199], ["O", 0.4146, 0.2787, 0.813], ["Al", 0.6406, 0.7887, 0.8444], ["Al", 0.3274, 0.2329, 0.8513], ["O", 0.855, 0.8466, 0.9704], ["O", 0.7805, 0.7662, 0.8422], ["O", 0.6873, 0.1993, 0.6112], ["O", 0.7391, 0.2263, 0.5264], ["O", 0.2485, 0.4343, 0.6348], ["O", 0.8577, 0.6165, 0.9115], ["O", 0.0626, 0.5277, 0.5182], ["Al", 0.8445, 0.6923, 0.7014], ["O", 0.7046, 0.4346, 0.6821], ["O", 0.4515, 0.6021, 0.8988], ["Lu", 0.7487, 0.5431, 0.5373], ["O", 0.859, 0.0841, 0.5992], ["Al", 0.7684, 0.1223, 0.6485], ["Lu", 0.8717, 0.9296, 0.57], ["Al", 0.1612, 0.501, 0.7226], ["O", 0.2584, 0.2946, 0.5251], ["Lu", 0.8255, 0.79, 0.9058], ["O", 0.513, 0.7347, 0.5526], ["O", 0.4025, 0.3553, 0.9797], ["O", 0.5239, 0.0566, 0.6093], ["O", 0.8907, 0.925, 0.8709], ["O", 0.6566, 0.0031, 0.9537], ["Al", 0.7025, 0.32, 0.7139], ["O", 0.0193, 0.755, 0.8937], ["O", 0.2122, 0.4394, 0.7671], ["O", 0.3285, 0.094, 0.8529], ["O", 0.2063, 0.8788, 0.8419], ["O", 0.4749, 0.3575, 0.6593], ["O", 0.6675, 0.9155, 0.8177], ["Al", 0.5387, 0.5009, 0.8718], ["O", 0.9977, 0.1643, 0.7544], ["O", 0.0148, 0.2701, 0.5798], ["Lu", 0.255, 0.1231, 0.685], ["O", 0.0936, 0.3255, 0.9061], ["O", 0.7635, 0.4419, 0.5915], ["Lu", 0.0842, 0.3797, 0.6302], ["O", 0.2467, 0.7094, 0.9007], ["Al", 0.7208, 0.9222, 0.7041], ["O", 0.621, 0.613, 0.9761], ["O", 0.9574, 0.2403, 0.8486], ["O", 0.8757, 0.8075, 0.6189], ["O", 0.314, 0.9124, 0.5829], ["O", 0.7539, 0.187, 0.9112], ["O", 0.7029, 0.9891, 0.6558], ["O", 0.8606, 0.3974, 0.8943], ["O", 0.406, 0.3937, 0.4878], ["O", 0.8753, 0.6265, 0.7479], ["Lu", 0.2545, 0.7208, 0.7327], ["O", 0.0323, 0.0464, 0.5193], ["Lu", 0.0848, 0.1796, 0.8119], ["O", 0.8709, 0.8972, 0.5005], ["O", 0.131, 0.133, 0.9703], ["O", 0.1043, 0.6168, 0.7478], ["O", 0.5207, 0.3773, 0.8938], ["O", 0.2581, 0.4819, 0.9374], ["O", 0.325, 0.2847, 0.9024], ["O", 0.9189, 0.8539, 0.7851], ["Lu", 0.3447, 0.8222, 0.6386], ["Lu", 0.5046, 0.2093, 0.7648], ["Lu", 0.3984, 0.8429, 0.5326], ["Lu", 0.3473, 0.7738, 0.8359], ["Al", 0.4558, 0.0272, 0.8486], ["Lu", 0.5381, 0.4789, 0.6969], ["O", 0.342, 0.6321, 0.79], ["Lu", 0.2335, 0.9888, 0.8924], ["O", 0.5277, 0.836, 0.6374], ["O", 0.9602, 0.7786, 0.7065], ["O", 0.4191, 0.9016, 0.8718], ["O", 0.466, 0.2187, 0.5499], ["Al", 0.986, 0.3796, 0.8667], ["O", 0.2463, 0.0408, 0.7465], ["O", 0.1216, 0.8347, 0.7571], ["Lu", 0.3438, 0.4368, 0.8061], ["O", 0.5037, 0.5076, 0.8199], ["O", 0.535, 0.2099, 0.9534], ["O", 0.0673, 0.426, 0.6956], ["O", 0.1038, 0.5671, 0.6099], ["Lu", 0.6065, 0.1278, 0.5533], ["O", 0.0533, 0.5149, 0.8804], ["Al", 0.0349, 0.581, 0.5645], ["O", 0.7279, 0.7209, 0.5146], ["Al", 0.6499, 0.7685, 0.5559], ["Al", 0.2348, 0.5912, 0.6398], ["O", 0.4854, 0.7614, 0.9567], ["O", 0.5925, 0.9306, 0.7315], ["O", 0.5817, 0.3485, 0.741], ["O", 0.5456, 0.5983, 0.652], ["O", 0.904, 0.3649, 0.6452], ["Al", 0.6292, 0.127, 0.9254], ["O", 0.5258, 0.7345, 0.8209], ["O", 0.6815, 0.9043, 0.5735], ["O", 0.9019, 0.6202, 0.5694], ["Lu", 0.4945, 0.585, 0.5895], ["Lu", 0.8509, 0.4773, 0.7802], ["Al", 0.3634, 0.3575, 0.626], ["O", 0.1912, 0.7422, 0.659], ["O", 0.8396, 0.0541, 0.8151], ["Lu", 0.3562, 0.0872, 0.5804], ["Al", 0.9974, 0.7226, 0.7596], ["O", 0.029, 0.6883, 0.8132], ["O", 0.0581, 0.6727, 0.9596], ["O", 0.4127, 0.4216, 0.5804], ["Lu", 0.833, 0.2773, 0.5815], ["O", 0.2646, 0.5687, 0.6949], ["Lu", 0.034, 0.8465, 0.8366], ["Al", 0.7819, 0.5193, 0.8823], ["O", 0.6844, 0.1924, 0.6911], ["O", 0.3275, 0.981, 0.6672], ["Al", 0.0761, 0.1924, 0.9242]]}, "definitions": "The barrier for holes is the channel's valence edge less the insulator's, and that for electrons is the insulator's conduction edge less the channel's. By our own rule, the glass's valence edge passes over one filled level for every 20 anions, which in oxides usually puts it 0.2 to 0.7 eV under the highest, and with nitrogen can put it further. Its conduction edge passes over up to as many empty levels that are spread over fewer than ten atoms.", "run_times": ["r²SCAN and HSE06 on the channel's crystal in our DFT code (8 atoms): 64 s on 16 vCPUs (AMD EPYC).", "melt, quench and vibrations of the glass with PET-MAD, 6 runs (110 atoms): 2,992 to 3,443 s each on 4 vCPUs (AMD EPYC).", "r²SCAN relaxation of the glass in our DFT code, 6 runs (110 atoms): 153 to 963 s each on 16 vCPUs (AMD EPYC, Intel Xeon).", "levels of the glass in our DFT code, once with HSE06 and twice with dielectric-dependent PBE0, 6 runs (110 atoms): 305 to 1,086 s each on 16 vCPUs (AMD EPYC, Intel Xeon).", "melt and quench of the insulator on the channel with PET-MAD, 10 runs (265 atoms): 640 to 1,580 s each on 16 vCPUs (AMD EPYC, Intel Xeon).", "r²SCAN relaxation of the stack in our DFT code, 10 runs (265 atoms): 433 to 1,292 s each on 16 vCPUs (AMD EPYC, Intel Xeon)."]}